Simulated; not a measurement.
{"formula": "Tm2OS2", "space_group": "P2_1/c", "property": "effective masses", "method": {"name": "r²SCAN without spin–orbit coupling or phonons, as the bare bands' conductivity masses, averaged over each edge's carriers at 300 K", "program": "Our DFT code and BoltzTraP2 26.3.1", "known_error": "We have no test with 4f electrons in the core, and in our tests against HSE06 with spin–orbit coupling, r²SCAN's mean masses were 8% off for the electrons of 12 semiconductors and 13% off for the holes of nine, which were mostly too light."}, "notes": ["A carrier's mass is the harmonic mean over directions.", "The distance to the next band is the least at one k-point, among the states within 0.1 eV of the edge.", "Real 4f levels, which are left out, can lie within the gap, and then take the place of a band edge.", "Coordinates of k are in the reciprocal axes of the conventional cell.", "The remaining notes are on the crystal's structure and ground state.", "Tm is calculated as trivalent, with its 4f electrons held in the core, so their moment and levels are left out. Its PAW file is pslibrary's, regenerated with an added f projector that was set by agreement with VASP.", "Tm's empty 4f level may really lie below the conduction band, and narrow the gap.", "The gap in r²SCAN is usually too narrow, unless a real 4f level lies inside it."], "structure": {"cell": {"a": 8.144, "b": 6.757, "c": 6.757, "beta": 99.61}, "sites": [["Tm", "4e", 0.0748, 0.1462, 0.3248], ["Tm", "4e", 0.3605, 0.5532, 0.2502], ["O", "4e", 0.1162, 0.0869, 0.65], ["S", "4e", 0.1813, 0.6309, 0.5802], ["S", "4e", 0.4246, 0.2226, 0.4693]], "relaxed_in": "r²SCAN", "starting_structure": "a calculated one from the Materials Project"}, "values": {"electron_mass_mₑ": 2.4, "electron_masses_by_direction_mₑ": {"along b": 1.3, "at 20° from [10−1]": 2.9, "at 9° from [101]": 8.0}, "electron_density_of_states_mass_mₑ": 6.0, "effective_density_of_conduction_states_at_300_K_per_cm3": 3.7e+20, "conduction_bottom_at": "near k = (0.4, 0.33, −0.04)", "distance_to_the_next_conduction_band_eV": 0.0, "hole_mass_mₑ": 1.1, "hole_masses_by_direction_mₑ": {"at 11° from c": 0.53, "at 11° from the normal to the bc plane": 2.3, "along b": 2.7}, "hole_density_of_states_mass_mₑ": 1.3, "effective_density_of_valence_states_at_300_K_per_cm3": 3.9e+19, "valence_top_at": "Γ", "distance_to_the_next_valence_band_eV": 0.09}, "ground_state": {"method": "r²SCAN", "program": "our DFT code", "energy_above_hull_meV_per_atom": 19, "magnetic_order_without_4f_moments": "none"}, "run_times": {"this_property": ["Our DFT code, r²SCAN single point with band energies, 6 runs (20 atoms, 30 k-points): from 17 s (bands at 48 k-points) to 32 s (bands at 320 k-points) on 16 vCPUs, summing to 2.3 min.", "Our DFT code, r²SCAN single point with band energies (20 atoms, 30 k-points, bands at 1 k-point): 15 s on 4 vCPUs (AMD EPYC).", "BoltzTraP2, band interpolation and Boltzmann transport (20 atoms, 6 bands, 805 irreducible k-points): 21 s on 4 vCPUs (AMD EPYC).", "Together these used 39 vCPU-minutes."]}}